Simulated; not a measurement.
{"formula": "CaTa4N6", "space_group": "Cmcm", "property": "relaxed structure and formation energy", "method": {"name": "r²SCAN", "program": "dft", "known_error": "On compounds other than oxides and halides in our tests, it missed measured formation enthalpies by 0.06 eV per atom and volumes by 1.6% on average. Its competing phases and elements may have used any of our builds. Put on one zero, their energies agreed within 0.13 meV per atom in nine of ten, but about one magnetic run in fifty ended in another state."}, "notes": ["A learned potential took the relaxation's first steps, and DFT finished it. No distortion of lower symmetry was looked for, except any that an order of spins or orbitals brings, so the crystal may be unstable against one.", "The values with spin–orbit coupling rest on a further run, with no atom moved. All the others leave it out.", "The hull is built from a list of measured and predicted phases of these elements, in the same method. Most of those were relaxed by a learned potential and then loosely by DFT, which in a few left the potential's cell as it was.", "In our tests the cohesive energies of 22 transition metals missed by 0.4 eV per atom on average, and a compound carries its elements' errors in proportion.", "The states at the Fermi level are averaged over about 0.1 eV.", "A label such as Ta1 counts that element's sites, in the structure's order.", "The formation energy is relative to fcc Ca, bcc Ta and N₂ molecules.", "Our list of phases has no other structure of this formula, so none was compared."], "structure": {"cell": {"a": 3.066, "b": 10.255, "c": 15.952}, "sites": [["Ca", "4c", 0, 0.153, 0.25], ["Ta", "8f", 0, 0.1029, 0.635], ["Ta", "8f", 0, 0.3566, 0.5427], ["N", "4a", 0, 0, 0], ["N", "4c", 0, 0.8358, 0.25], ["N", "8f", 0, 0.2695, 0.0914], ["N", "8f", 0, 0.4649, 0.6528]], "relaxed_in": "r²SCAN", "before_relaxation": {"source": "a calculated one from the Alexandria database", "space_group": "Cmcm", "cell": {"a": 3.088, "b": 10.322, "c": 16.034}, "sites": [["Ca", "4c", 0, 0.1525, 0.25], ["Ta", "8f", 0, 0.1038, 0.6346], ["Ta", "8f", 0, 0.3579, 0.5434], ["N", "4a", 0, 0, 0], ["N", "4c", 0, 0.8342, 0.25], ["N", "8f", 0, 0.2691, 0.0904], ["N", "8f", 0, 0.4654, 0.6532]]}}, "values": {"formation_energy_eV_per_atom": -1.322, "energy_above_hull_meV_per_atom": 59, "cohesive_energy_eV_per_atom": 7.02, "band_gap_eV": 0.0, "states_at_fermi_level_per_eV_per_atom": 0.16, "unenhanced_sommerfeld_coefficient_mJ_per_K2_per_mol_of_atoms": 0.38, "density_g_per_cm3": 11.23, "volume_Å3_per_atom": 11.4, "magnetic_order": "none", "formation_energy_with_spin_orbit_eV_per_atom": -1.315, "band_gap_with_spin_orbit_eV": 0.0, "states_at_fermi_level_with_spin_orbit_per_eV_per_atom": 0.16, "dimensions_of_bonding": 3, "is_polar": false, "nearest_neighbours_Å": {"Ta–N": 1.94, "Ca–N": 2.42}, "neighbours": {"Ca": "8 N (2 at 2.42, 4 at 2.49 and 2 at 2.80 Å) [1 more N at 3.25 Å]", "Ta1": "6 N (5 at 1.94 to 2.13 and 1 at 2.40 Å), 8 Ta at 2.99 to 3.67 Å and 3 Ca (1 at 3.20 and 2 at 3.46 Å) [TaN₆ octahedron, uneven bonds, angles 80 to 96°]", "Ta2": "6 N at 2.08 to 2.32 Å and 10 Ta at 2.99 to 3.30 Å [TaN₆ octahedron, uneven bonds, angles 85 to 96°]", "N1": "6 Ta (4 at 2.23 and 2 at 2.40 Å)", "N2": "2 Ta at 1.94 Å (142° apart) and 2 Ca at 2.42 Å", "N3": "5 Ta (2 at 2.13, 2 at 2.15 and 1 at 2.32 Å) and 1 Ca at 2.80 Å", "N4": "3 Ta (1 at 2.08 and 2 at 2.11 Å) and 2 Ca at 2.49 Å"}, "shortest_distances_of_other_pairs_Å": {"Ca–Ca": 3.07}, "lowest_mixture_of_other_formulas": [{"formula": "CaTa2N4", "space_group": "Cmcm", "share_of_atoms": 0.636, "formation_energy_eV_per_atom": -1.394, "structure_is_from": "OQMD"}, {"formula": "TaN", "space_group": "P-62m", "share_of_atoms": 0.364, "formation_energy_eV_per_atom": -1.359, "structure_is_from": "the Materials Project"}], "energy_above_that_mixture_meV_per_atom": 59}, "notes_on_the_results": {"notes": ["Through its 8 N, Ca shares faces with 2 Ca, edges with 10 Ta, and corners with 6 Ta. Through its 6 N, Ta1 shares edges with 3 Ca and 7 Ta, and corners with 2 Ca and 4 Ta (Ta–N–Ta 142 to 180°). Through its 6 N, Ta2 shares edges with 2 Ca and 10 Ta, and corners with 1 Ca and 4 Ta (Ta–N–Ta 178 to 180°).", "No lower state came from starting with parallel spins."]}, "run_times": {"relaxation_and_ground_state": ["The learned potential PET-MAD, first guess at the structure, which DFT may not use (22 atoms): 16 s on 4 vCPUs (AMD EPYC).", "r²SCAN single point, 2 runs (22 atoms): 21 s (160 k-points, light settings) and 29 s (40 k-points, spin-polarised) on 4 vCPUs (Intel Xeon).", "r²SCAN single point, 3 runs (22 atoms): from 14 s (160 k-points, spin-polarised, light settings) to 19 s (384 k-points) on 16 vCPUs (AMD EPYC), summing to 50 s.", "r²SCAN relaxation (22 atoms, 160 k-points, 6 steps): 17 s on 16 vCPUs (AMD EPYC).", "r²SCAN single point with band energies (22 atoms, 216 k-points, bands at 188 k-points): 32 s on 16 vCPUs (AMD EPYC).", "r²SCAN single point with density of states (22 atoms, 90 k-points, 720-point k-mesh for the density of states): 20 s on 16 vCPUs (AMD EPYC).", "r²SCAN+SOC single point with density of states (22 atoms, 90 k-points, 720-point k-mesh for the density of states): 70 s on 16 vCPUs (AMD EPYC).", "Together these used 55 vCPU-minutes."]}}